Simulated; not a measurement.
{"formula": "LuFeTeO6", "space_group": "P-31c", "property": "magnetic ground state among collinear orders", "method": {"name": "r²SCAN+U (U = 2.5 eV on Fe)", "program": "dft", "known_error": "On oxides and halides with a U in our tests, it told rightly whether a magnet has a net moment or is an antiferromagnet in 158 of 184, missed measured ordered moments by 0.3 μB on average, and gave an order to 10 of 11 that really have none. Its competing phases and elements may have used any of our builds. Put on one zero, their energies agreed within 0.13 meV per atom in nine of ten, but about one magnetic run in fifty ended in another state."}, "notes": ["The moments are spins alone, and a site's is that within a sphere whose radius is about 0.4 of its atom's shortest bond.", "The values with spin–orbit coupling rest on a further run, with no atom moved and the spins started along c. All the others leave it out.", "In our tests on oxides, the gap in r²SCAN with a U missed measured ones by 0.5 eV on average, and was about as often too wide as too narrow."], "caution": "Some of these results are doubtful; see the notes after them.", "values": {"magnetic_order": "antiferromagnetic", "kind_of_order_is_decided_in_this_method": true, "net_moment_μB_per_formula_unit": 0.0, "site_moments_μB": {"Fe": [4.02, -4.02], "O": [0.09, -0.09]}, "with_spin_orbit": {"sizes_of_spin_moments_μB": {"Fe": 4.02}}, "without_it_on_the_same_k_points": {"sizes_of_spin_moments_μB": {"Fe": 4.02}}, "list_of_orders": [{"order": "the ground state's order (spins opposed in 2/3 of the Fe–Fe pairs at 5.15 Å and 1/3 at 5.60 Å)", "energy_meV_per_magnetic_atom": -1.4}, {"order": "spins opposed in none of the Fe–Fe pairs at 5.15 Å and all at 5.60 Å", "energy_meV_per_magnetic_atom": -0.9}, {"order": "spins opposed in 2/3 of the Fe–Fe pairs at 5.15 Å and half at 5.60 Å", "energy_meV_per_magnetic_atom": -0.8}, {"order": "spins opposed in none of the Fe–Fe pairs at 5.15 Å and half at 5.60 Å", "energy_meV_per_magnetic_atom": -0.4}, {"order": "parallel spins", "energy_meV_per_magnetic_atom": 0}]}, "structure": {"cell": {"a": 5.145, "c": 9.493}, "sites": [["Lu", "2b", 0, 0, 0], ["Fe", "2c", "1/3", "2/3", 0.25], ["Te", "2d", "2/3", "1/3", 0.25], ["O", "12i", 0.0146, 0.364, 0.6373]], "relaxed_in": "r²SCAN+U (U = 2.5 eV on Fe)", "starting_structure": "a guess, made by putting other elements into another crystal's structure, and relaxing or resizing it with learned potentials"}, "ground_state": {"method": "r²SCAN+U", "program": "dft", "energy_above_hull_meV_per_atom": 4}, "notes_on_the_results": {"notes": ["By their coarse meshes of k-points, the list's energies can be several meV off.", "Spins are opposed in 2/3 of the Fe–Fe pairs at 5.15 Å and in 1/3 at 5.60 Å. The spins form (100) layers 1.5 to 3.0 Å apart, two up and two down.", "This is the lowest state found from seven collinear starts. The list's distances and energies, per Fe, are from rougher runs with fewer k-points, on the structure relaxed from parallel spins. With the full k-points, and relaxed only where that promised a gain, this state lies 1.4 meV per Fe below parallel spins. Relaxing this order promised next to no gain, so its structure is the one to which the parallel start relaxed. The list leaves out further states, from −0.2 up."]}}